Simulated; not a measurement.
{"formula": "AgAuSe2", "space_group": "C2/m", "property": "electric field gradients and quadrupole couplings", "method": {"name": "r²SCAN", "program": "dft", "known_error": "These runs use's own PAW data, which differ from the ground state's."}, "notes": ["The gradients are for atoms at rest. Vzz is the tensor's principal value of largest size. A coupling is the size of eQVzz/h, for the isotope's tabulated quadrupole moment Q (Stone, IAEA, INDC(NDS)-0833, 2021).", "Spin–orbit coupling is left out, which can move the gradients at and beside Au. In our tests it moved some heavy elements' by next to nothing, and Bi's in Bi₂Se₃ by over half.", "The remaining notes are on the crystal's structure and ground state.", "r²SCAN puts Cu's and Ag's filled d levels too high, so such a compound's gap is typically 0.6 to 1.1 eV too narrow, and can close."], "caution": "Some of these results are doubtful; see the notes after them.", "values": {"sites": {"Ag": {"Vzz_1e21_V_per_m2": -15.8, "asymmetry": 0.05}, "Au": {"Vzz_1e21_V_per_m2": 19.4, "asymmetry": 0.41, "Vzz_axis": "at 89° to its shortest bond (to Se)", "isotope": "197Au", "quadrupole_coupling_size_MHz": 256, "highest_NQR_line_MHz": 132}, "Se": {"Vzz_1e21_V_per_m2": -21.6, "asymmetry": 0.01}}}, "structure": {"cell": {"a": 8.01, "b": 3.721, "c": 6.772, "beta": 113.12}, "sites": [["Ag", "2a", 0, 0, 0], ["Au", "2d", 0, 0.5, 0.5], ["Se", "4i", 0.167, 0, 0.7467]], "relaxed_in": "r²SCAN", "starting_structure": "a calculated one from the Alexandria database"}, "ground_state": {"method": "r²SCAN", "program": "dft", "energy_above_hull_meV_per_atom": 0, "magnetic_order": "none"}, "notes_on_the_results": {"notes": ["By Löwdin's projections in the DFT code, Au's d orbitals hold 9.48 electrons, and dxy + dx²−y² − (dxz + dyz)/2 − dz² is −0.38, with z along the axis of Vzz. These counts move charge from anions to cations, so they compare only between sites with like neighbours, and to about 0.03 electron. A positive imbalance makes Vzz more positive, but uneven p orbitals, which aren't counted, often outweigh it.", "The gradient at Au is less sure than the known error says. Those of linear gold(I) were 11 to 38% too small, and those of square-planar gold(III) up to 1.9 mm/s off, most of all where the measured one is near zero.", "At Ag and Se, a coarser mesh of k-points may change the gradient by up to a quarter, or by 0.04 × 10²¹ V/m² where it is small."]}, "run_times": {"this_property": ["r²SCAN single point with electric field gradients (4 atoms, 11,760 k-points): 46 s on 16 vCPUs (Intel Xeon).", "r²SCAN single point with electric field gradients on a coarser k-mesh as a check (4 atoms, 4,200 k-points): 2.4 min on 4 vCPUs (Intel Xeon).", "r²SCAN single point (4 atoms, 2,268 k-points): 14 s on 16 vCPUs (AMD EPYC).", "Together these used 25 vCPU-minutes."]}}